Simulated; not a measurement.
{"formula": "Y2In3Ga3", "space_group": "Pmmm", "property": "optical response and colour of a metal", "method": {"name": "r²SCAN", "program": "dft", "known_error": "In our tests on 21 metals, its reflectance near 633 nm missed the measured one by 4 percentage points in the median, but by 19 to 28 in copper, TiN and AuAl₂, and in an earlier test by 38 in VN."}, "notes": ["The spectrum is that of independent particles, without local fields or spin–orbit coupling. The free electrons' damping isn't calculated, but taken as 0.1 eV. The transitions between bands are smeared by 0.1 eV, and their lifetimes, which would smooth peaks and dips, are left out.", "A reflectance is a flat surface's at normal incidence, and the colour is that of its mirror reflection in daylight. They and ε are means over polarisations. The film is free-standing and has that mean ε, and the sunlight is AM1.5G. The sphere is far smaller than the wavelength, and a value for a range is a mean over photon energy.", "The lowest plasmon is taken as the first energy at which ε₁ rises through zero with an ε₂ under 2, or under 5 if that zero is sharp. The strongest peak of energy loss can lie far higher. Over 8 eV ε₁ often grazes zero, so the plasmon can be many eV wide, and another zero could have counted. Its energy hasn't been tested against measurement."], "values": {"unscreened_plasma_energy_of_free_electrons_eV": 6.13, "least_unscreened_plasma_energy_over_polarisations_eV": 5.7, "polarisation_of_plasmon_and_onset": "along a", "lowest_plasmon_eV": 13.08, "interband_onset_eV": null, "reflectance_percent": {"450 nm": 68, "550 nm": 71, "633 nm": 70, "650 nm": 70}, "permittivity_at_633_nm": {"ε1": -14, "ε2": 29}, "interband_ε2": {"0.5 eV": 59, "0.75 eV": 26, "1 eV": 35, "1.25 eV": 40, "1.5 eV": 39, "2 eV": 28, "3 eV": 12, "5 eV": 7.0}, "plasmonic_quality_−ε1/ε2_at_633_nm": 0.5, "colour_CIELAB": {"L*": 87, "a*": -2, "b*": 2, "C*": 3}, "sunlight_absorbed_by_an_opaque_piece_percent": 28, "daylight_through_a_10_nm_film_percent": 15, "width_of_hyperbolic_range_eV": 0.0, "absorption_of_a_small_sphere_in_water_um2_per_um3": {"400 to 700 nm": 11, "700 to 1350 nm": 3.5}, "mean_interband_ε2_from_800_to_2500_nm": 36}, "structure": {"cell": {"a": 4.332, "b": 4.451, "c": 9.083}, "sites": [["Y", "2q", 0, 0, 0.259], ["In", "1b", 0.5, 0, 0], ["In", "1e", 0, 0.5, 0], ["In", "1g", 0, 0.5, 0.5], ["Ga", "1d", 0.5, 0, 0.5], ["Ga", "2t", 0.5, 0.5, 0.2587]], "relaxed_in": "r²SCAN", "starting_structure": "a calculated one from the Alexandria database"}, "ground_state": {"method": "r²SCAN", "program": "dft", "energy_above_hull_meV_per_atom": 60, "magnetic_order": "none"}, "notes_on_the_results": {"notes": ["The free electrons' plasma energy is 6.13 eV (6.6 along a, 6.1 along b and 5.7 along c). The plasmon is given for light polarised along a, where the crystal conducts best. With the transitions between bands, the lowest plasmon lies at 13.08 eV, where that polarisation's ε₁ rises through zero and ε₂, with the free electrons' part, is 0.13.", "Up to 8 eV, the mean ε₂ of the transitions between bands has a local peak of 40 at 1.2 eV. For light polarised along a, the ε₂ of the transitions between bands is already over 1 at 0.3 eV, the lowest energy that is looked at, so no onset is given. A clear window, in which it stays under 1 just above the plasmon, is looked for only where the plasmon lies under 5 eV.", "At 633 nm, depending on the polarisation, it reflects 67% along a, 70% along b and 72% along c, a contrast of 4 points by the unrounded values.", "The absorption of a small sphere of it in water has no strong, clear peak between 0.5 and 5 eV, but rises to 76 μm² per μm³ by 5 eV. The sphere's plasmon needs ε₁ near −3.5 and a small ε₂."]}, "run_times": {"this_property": ["r²SCAN single point with independent-particle optics (8 atoms, 360 k-points, 180-point k-mesh for the optics, 112 bands, k·p interpolation between the k-points): 52 s on 4 vCPUs (AMD EPYC)."]}}